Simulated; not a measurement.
{"formula": "Sr3Ag2Au4", "space_group": "C2/m", "property": "orbital make-up of the electronic states", "method": {"name": "r²SCAN, with Löwdin's projections of the states", "program": "our DFT code", "known_error": "In our tests on 61 crystals, our DFT code and VASP agreed within 0.05 eV on a centre and 1 point on a share nine times in ten, but another choice of orbitals often changes a share by 10 to 60% of itself, and typically moves a centre by 0.1 eV, or by 0.3 for an early metal's d and 0.7 for a metal's p."}, "notes": ["Our DFT code projects the states on free atoms' orbitals, made orthogonal by Löwdin's method, and our own script averages over energy, so counts and shares are approximate.", "A shell's centre is the mean energy of the middle 80% of its filled states, over all its element's atoms, and its marks are the means around their 10% and 90% points. Its count includes its share of the bonds, so a formally empty shell has one too.", "Energies are from the Fermi level, and states are counted down to −12 eV. A shell may have gaps between its marks, so its centre is a mean and needn't be a level. Weight in a distant band can pull a mark far out, and the centre too.", "Densities of states are of both spins, and are converged to about 5%, except beside narrow peaks and in dips. Those at the Fermi level are averaged over about 0.1 eV, so beside a steep edge they take in its tail.", "The empty d shell of Sr is projected on for the shares, and not for the counts.", "The d shell of Sr is wide enough to take in part of the neighbours' states, so its weight at the Fermi level can be too high.", "These states are calculated without spin–orbit coupling, which would split Au 5d."], "caution": "Some of these results are doubtful; see the notes after them.", "values": {"filled_shells": {"Ag 4d": {"electrons_per_atom": 9.9, "centre_eV": -4.87, "lower_mark_eV": -5.8, "upper_mark_eV": -3.5}, "Au 5d": {"electrons_per_atom": 9.8, "centre_eV": -4.51, "lower_mark_eV": -5.7, "upper_mark_eV": -3.4}}, "states_at_the_fermi_level_per_eV_per_atom": 0.31, "mean_states_per_eV_per_atom_in_ranges_from_the_fermi_level": {"−1.5 to 0 eV": 0.26, "−0.3 to 0 eV": 0.28, "0 to 0.3 eV": 0.35, "0 to 1.5 eV": 0.55}, "shares_at_the_fermi_level_percent": {"Sr 4d": 37, "Au 5d": 6, "Ag 4d": 2, "the rest": 55}, "states_at_the_fermi_level_per_eV_per_atom_of_its_element": {"Sr 4d": 0.34, "Ag 4d": 0.026, "Au 5d": 0.04}}, "structure": {"cell": {"a": 11.319, "b": 4.752, "c": 9.151, "beta": 111.62}, "sites": [["Sr", "2a", 0, 0, 0], ["Sr", "4i", 0.3504, 0, 0.3175], ["Ag", "4i", 0.3548, 0, 0.6892], ["Au", "4i", 0.0775, 0, 0.4096], ["Au", "4i", 0.2801, 0, 0.9422]], "relaxed_in": "r²SCAN", "starting_structure": "a calculated one from the Alexandria database"}, "ground_state": {"method": "r²SCAN", "program": "our DFT code", "energy_above_hull_meV_per_atom": 8, "magnetic_order": "none"}, "notes_on_the_results": {"notes": ["Within 1.5 eV of the Fermi level the density of states, per eV and atom and averaged over about 0.1 eV, is highest (0.67) at +1.20 eV. Within 1.5 eV of the Fermi level it is lowest (0.22) at the lower end of that range.", "The rest of the states lies in shells that aren't named, such as most elements' outer s, or in no orbital, as between the atoms. At the Fermi level it is so large that the named shells are a poor description. Most metals' empty p shells aren't projected on, so their neighbours' counts and shares take in part of that weight."]}, "run_times": {"this_property": ["Our DFT code, r²SCAN single point with density of states, 2 runs (9 atoms, 9×9×9 k-mesh, 16×16×16 k-mesh for the density of states): 82 to 92 s each on 16 vCPUs (AMD EPYC).", "Of these, the runs added for the analysis of the shells (methods run: r²SCAN) used 22 vCPU-minutes.", "Of these, the runs added for the analysis of the Fermi level (methods run: r²SCAN) used 25 vCPU-minutes.", "A calculation may also rest on runs that weren't added for it."]}}